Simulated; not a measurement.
{"formula": "Th3MoN6", "space_group": "Cmc2_1", "property": "relaxed structure and formation energy", "method": {"name": "r²SCAN", "program": "our DFT code", "known_error": "On compounds other than oxides and halides in our tests, it missed measured formation enthalpies by 0.06 eV per atom and volumes by 1.6% on average. Its competing phases and elements may have used any of our builds. Put on one zero, their energies agreed within 0.13 meV per atom in nine of ten, but about one magnetic run in fifty ended in another state."}, "notes": ["A learned potential took the relaxation's first steps, and DFT finished it. No distortion of lower symmetry was looked for, except any that an order of spins or orbitals brings, so the crystal may be unstable against one.", "The values with spin–orbit coupling rest on a further run, with no atom moved. All the others leave it out. In our tests on ThN and ThTe, the coupling raised the formation energy by 0.01 eV per atom in our DFT code, but by 0.06 and 0.03 in VASP.", "The hull is built from a list of measured and predicted phases of these elements, in the same method. Most of those were relaxed by a learned potential and then loosely by DFT, which in a few left the potential's cell as it was.", "In our tests the cohesive energies of 22 transition metals missed by 0.4 eV per atom on average, and a compound carries its elements' errors in proportion.", "In our tests the cohesive energies of Th to Cm missed by up to 1 eV per atom.", "A label such as Th1 counts that element's sites, in the structure's order.", "The formation energy is relative to fcc Th, bcc Mo and N₂ molecules.", "Our list of phases has no other structure of this formula, so none was compared.", "Thorium has no stable isotope, so this crystal is radioactive.", "The gap in r²SCAN is typically 20 to 30% too narrow, by our tests."], "values": {"formation_energy_eV_per_atom": -1.629, "energy_above_hull_meV_per_atom": 0, "cohesive_energy_eV_per_atom": 6.85, "band_gap_eV": 2.47, "gap_is_direct": false, "least_direct_gap_eV": 2.58, "density_g_per_cm3": 9.04, "volume_Å3_per_atom": 16.1, "magnetic_order": "none", "formation_energy_with_spin_orbit_eV_per_atom": -1.628, "band_gap_with_spin_orbit_eV": 2.43, "least_direct_gap_with_spin_orbit_eV": 2.54, "dimensions_of_bonding": 3, "is_polar": true, "nearest_neighbours_Å": {"Mo–N": 1.85, "Th–N": 2.3}, "neighbours": {"Th1": "7 N at 2.40 to 2.70 Å, 1 Mo at 3.47 Å and 8 Th at 3.75 to 3.98 Å", "Th2": "7 N at 2.30 to 2.79 Å, 3 Mo (1 at 3.41, 1 at 3.71 and 1 at 3.79 Å) and 6 Th at 3.75 to 3.98 Å", "Mo": "4 N (3 at 1.85 and 1 at 1.90 Å) and 3 Th (2 at 3.41 and 1 at 3.47 Å) [MoN₄ tetrahedron, angles 100 to 117°]", "N1 and N3": "1 Mo at 1.85 to 1.90 Å and 3 Th at 2.43 to 2.70 Å", "N2": "1 Mo at 1.85 Å and 4 Th at 2.79 Å", "N4": "4 Th at 2.30 to 2.42 Å"}, "lowest_mixture_of_other_formulas": [{"formula": "ThMoN3", "space_group": "Ama2", "share_of_atoms": 0.5, "formation_energy_eV_per_atom": -1.204, "structure_is_from": "Alexandria"}, {"formula": "Th3N4", "space_group": "R-3m", "share_of_atoms": 0.467, "formation_energy_eV_per_atom": -1.84, "structure_is_from": "the Materials Project"}, {"formula": "N2", "space_group": "Pa-3", "share_of_atoms": 0.033, "formation_energy_eV_per_atom": -0.016, "structure_is_from": "the Materials Project"}], "energy_above_that_mixture_meV_per_atom": -168}, "structure": {"cell": {"a": 9.407, "b": 11.935, "c": 5.736}, "sites": [["Th", "4a", 0, 0.1018, 0], ["Th", "8b", 0.2001, 0.3956, 0.0258], ["Mo", "4a", 0, 0.3054, 0.5679], ["N", "4a", 0, 0.2899, 0.239], ["N", "4a", 0, 0.4494, 0.6855], ["N", "8b", 0.1511, 0.2411, 0.7251], ["N", "8b", 0.1594, 0.008, 0.267]], "relaxed_in": "r²SCAN", "before_relaxation": {"source": "a calculated one from the Open Quantum Materials Database", "space_group": "Cmc2_1", "cell": {"a": 9.386, "b": 11.899, "c": 5.724}, "sites": [["Th", "4a", 0, 0.102, 0], ["Th", "8b", 0.1995, 0.3954, 0.0262], ["Mo", "4a", 0, 0.3051, 0.5679], ["N", "4a", 0, 0.2899, 0.2353], ["N", "4a", 0, 0.4505, 0.6891], ["N", "8b", 0.1523, 0.2403, 0.7284], ["N", "8b", 0.1593, 0.0081, 0.267]]}}, "notes_on_the_results": {"notes": ["Through its 7 N, Th1 shares edges with 8 Th and 1 Mo, and corners with 2 Th and 1 Mo. Through its 7 N, Th2 shares a face with 1 Th, edges with 5 Th and 1 Mo, and corners with 5 Th and 3 Mo. Through its 4 N, Mo shares edges with 3 Th, and corners with 7 Th.", "The relaxed crystal is itself among the listed phases, one from Alexandria.", "No moments survive from a start with parallel spins.", "The band gap is indirect, from a point near k = (0.67, 0, 0) to a point near k = (0, 0, 0.27). The least direct gap lies at Γ. Here k is in the reciprocal axes of the conventional cell."]}, "run_times": {"relaxation_and_ground_state": ["The learned potential PET-MAD, first guess at the structure, which DFT may not use (20 atoms): 14 s on 4 vCPUs (Intel Xeon).", "Our DFT code, r²SCAN single point, 3 runs (20 atoms): from 21 s (24 k-points) to 74 s (120 k-points) on 4 vCPUs (Intel Xeon), summing to 2.4 min.", "Our DFT code, r²SCAN relaxation (20 atoms, 32 k-points, 7 steps): 15 s on 16 vCPUs (Intel Xeon).", "Our DFT code, r²SCAN single point with band energies (20 atoms, 32 k-points, bands at 56 k-points): 16 s on 16 vCPUs (AMD EPYC).", "Our DFT code, r²SCAN single point with band energies, 2 runs (20 atoms, 32 k-points): 29 s (bands at 7 k-points) and 43 s (bands at 18 k-points) on 4 vCPUs (Intel Xeon).", "Our DFT code, r²SCAN+SOC single point with band energies (20 atoms, 24 k-points, bands at 12 k-points): 23 s on 16 vCPUs (Intel Xeon).", "Together these used 30 vCPU-minutes."]}}